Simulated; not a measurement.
{"series": "Zr in conducting borides, oxides and phosphides, on a metal's site", "what_changes": "the host", "about": "These values are gathered from the members' own records, and the series may have further members that aren't given here. A pair of members is compared in the methods that have both. The methods disagree on it if two put it in opposite orders, each by more than any stated margin, and it's otherwise too close to tell if one is within that margin. Signs are counted likewise. A percentage is null where the mean size is within the margin. Agreement between methods doesn't show that they're right.", "quantities": [{"quantity": "the solution energy from the guest's element, with the replaced atom going to its own pure element, in eV", "methods_and_checks": [{"for": ["TiB₂ (Ti site)", "NbB₂ (Nb site)", "MoP (Mo site)", "HfB₂ (Hf site)", "TaB₂ (Ta site)", "IrO₂ (Ir site)"], "about": "Calculated in the DFT code at 0 K, at r²SCAN's structures, which began from a learned potential's search. The other methods are single points. These solution energies haven't been checked against measurements."}, {"for": ["RuO₂ (Ru site)"], "about": "The other methods are single points. These solution energies haven't been checked against measurements."}], "members": [{"member": "TiB₂ (Ti site)", "note": "Its own record lists a doubt.", "r²SCAN": 0.75, "PBEsol": 0.71, "RPBE": 0.62, "optB86b-vdW": 0.68}, {"member": "NbB₂ (Nb site)", "note": "Its own record lists a doubt.", "r²SCAN": -0.88, "PBEsol": -0.85, "RPBE": -0.8, "optB86b-vdW": -0.91}, {"member": "MoP (Mo site)", "r²SCAN": -0.74, "PBEsol": -0.66, "RPBE": -0.68, "optB86b-vdW": -0.77}, {"member": "RuO₂ (Ru site)"}, {"member": "HfB₂ (Hf site)", "note": "Its own record lists a doubt.", "r²SCAN": 0.03, "PBEsol": 0.0, "RPBE": -0.06, "optB86b-vdW": -0.03}, {"member": "TaB₂ (Ta site)", "note": "Its own record lists a doubt.", "r²SCAN": -1.2, "PBEsol": -1.2, "RPBE": -1.18, "optB86b-vdW": -1.27}, {"member": "IrO₂ (Ir site)", "r²SCAN": -7.08, "PBEsol": -6.63, "RPBE": -6.86, "optB86b-vdW": -6.83}]}, {"quantity": "the migration barrier of the guest and a vacancy as a pair, along the easiest direction, in eV", "methods_and_checks": [{"for": ["TiB₂ (Ti site)", "NbB₂ (Nb site)", "MoP (Mo site)", "HfB₂ (Hf site)", "TaB₂ (Ta site)", "IrO₂ (Ir site)"], "about": "Calculated in the DFT code at 0 K, at r²SCAN's structures, which began from a learned potential's search. The other methods are single points. In compounds, activation energies were on average 51% off the measured ones, and 9 of 10 were too high. That misses our mark for the values."}, {"for": ["RuO₂ (Ru site)"], "about": "The other methods are single points. In compounds, activation energies were on average 51% off the measured ones, and 9 of 10 were too high. That misses our mark for the values."}], "members": [{"member": "TiB₂ (Ti site)", "note": "Its own record lists a doubt.", "r²SCAN": 6.37, "PBEsol": 6.46, "RPBE": 6.14, "optB86b-vdW": 6.25}, {"member": "NbB₂ (Nb site)", "note": "Its own record lists a doubt.", "r²SCAN": 6.1, "PBEsol": 6.34, "RPBE": 5.94, "optB86b-vdW": 6.07}, {"member": "MoP (Mo site)", "note": "Its own record lists a doubt.", "r²SCAN": 4.03, "PBEsol": 4.16, "RPBE": 3.85, "optB86b-vdW": 3.99}, {"member": "RuO₂ (Ru site)"}, {"member": "HfB₂ (Hf site)", "note": "Its own record lists a doubt.", "r²SCAN": 6.65, "PBEsol": 6.73, "RPBE": 6.35, "optB86b-vdW": 6.52}, {"member": "TaB₂ (Ta site)", "note": "Its own record lists a doubt.", "r²SCAN": 6.31, "PBEsol": 6.53, "RPBE": 6.08, "optB86b-vdW": 6.24}, {"member": "IrO₂ (Ir site)", "note": "Its own record lists a doubt.", "r²SCAN": 4.99, "PBEsol": 4.9, "RPBE": 4.11, "optB86b-vdW": 4.74}]}, {"quantity": "the activation energy at a fixed concentration of vacancies, in eV", "methods_and_checks": [{"for": ["TiB₂ (Ti site)", "NbB₂ (Nb site)", "MoP (Mo site)", "HfB₂ (Hf site)", "TaB₂ (Ta site)", "IrO₂ (Ir site)"], "about": "Calculated in the DFT code at 0 K, at r²SCAN's structures, which began from a learned potential's search. The other methods are single points. In compounds, activation energies were on average 51% off the measured ones, and 9 of 10 were too high. That misses our mark for the values."}, {"for": ["RuO₂ (Ru site)"], "about": "The other methods are single points. In compounds, activation energies were on average 51% off the measured ones, and 9 of 10 were too high. That misses our mark for the values."}], "members": [{"member": "TiB₂ (Ti site)", "note": "Its own record lists a doubt.", "r²SCAN": 6.34, "PBEsol": 6.45, "RPBE": 6.12, "optB86b-vdW": 6.23}, {"member": "NbB₂ (Nb site)", "note": "Its own record lists a doubt.", "r²SCAN": 6.08, "PBEsol": 6.33, "RPBE": 5.92, "optB86b-vdW": 6.06}, {"member": "MoP (Mo site)", "note": "Its own record lists a doubt.", "r²SCAN": 3.97, "PBEsol": 4.11, "RPBE": 3.81, "optB86b-vdW": 3.94}, {"member": "RuO₂ (Ru site)"}, {"member": "HfB₂ (Hf site)", "note": "Its own record lists a doubt.", "r²SCAN": 6.65, "PBEsol": 6.74, "RPBE": 6.36, "optB86b-vdW": 6.53}, {"member": "TaB₂ (Ta site)", "note": "Its own record lists a doubt.", "r²SCAN": 6.31, "PBEsol": 6.54, "RPBE": 6.08, "optB86b-vdW": 6.25}, {"member": "IrO₂ (Ir site)", "note": "Its own record lists a doubt.", "r²SCAN": 4.75, "PBEsol": 4.63, "RPBE": 4.05, "optB86b-vdW": 4.49}]}, {"quantity": "the binding energy of the lowest pair of the guest and a vacancy, positive where they attract, in eV", "methods_and_checks": [{"for": ["TiB₂ (Ti site)", "NbB₂ (Nb site)", "MoP (Mo site)", "HfB₂ (Hf site)", "TaB₂ (Ta site)", "IrO₂ (Ir site)"], "about": "Calculated in the DFT code at 0 K, at r²SCAN's structures, which began from a learned potential's search. The other methods are single points. In compounds, activation energies were on average 51% off the measured ones, and 9 of 10 were too high. That misses our mark for the values."}, {"for": ["RuO₂ (Ru site)"], "about": "The other methods are single points. In compounds, activation energies were on average 51% off the measured ones, and 9 of 10 were too high. That misses our mark for the values."}], "members": [{"member": "TiB₂ (Ti site)", "note": "Its own record lists a doubt.", "r²SCAN": 0.03, "PBEsol": 0.02, "RPBE": 0.02, "optB86b-vdW": 0.02}, {"member": "NbB₂ (Nb site)", "note": "Its own record lists a doubt.", "r²SCAN": 0.02, "PBEsol": 0.02, "RPBE": 0.02, "optB86b-vdW": 0.02}, {"member": "MoP (Mo site)", "note": "Its own record lists a doubt.", "r²SCAN": 0.06, "PBEsol": 0.04, "RPBE": 0.04, "optB86b-vdW": 0.04}, {"member": "RuO₂ (Ru site)"}, {"member": "HfB₂ (Hf site)", "note": "Its own record lists a doubt.", "r²SCAN": 0.0, "PBEsol": -0.01, "RPBE": -0.01, "optB86b-vdW": -0.01}, {"member": "TaB₂ (Ta site)", "note": "Its own record lists a doubt.", "r²SCAN": 0.0, "PBEsol": 0.0, "RPBE": 0.0, "optB86b-vdW": 0.0}, {"member": "IrO₂ (Ir site)", "note": "Its own record lists a doubt.", "r²SCAN": 0.24, "PBEsol": 0.27, "RPBE": 0.05, "optB86b-vdW": 0.25}]}]}